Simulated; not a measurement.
{"material": "amorphous Al₀.₅Ti₀.₅O₁.₅N₀.₁₇ on monolayer MoS₂", "family": "amorphous insulators on monolayer channels", "design": {"channel": "MoS2", "host": "Ti", "guest": "Al", "share": 0.5, "nitrogen": 0.1}, "what": "one periodic stack of amorphous Al₀.₅Ti₀.₅O₁.₅N₀.₁₇ and monolayer MoS₂, with two interfaces", "formula": "Al24Mo12Ti24H8N8O76S24", "method": "A stack is periodic, with one perfect trigonal prismatic sheet of 12 formula units between the two faces of a film of the insulator. The film was melted and quenched alone by the learned potential PET-MAD, with every mass set to 25 u, and four hydrogens on each face, which extra anions balance (two H₂O in an oxide). Restraints kept it within 21 Å, the anions apart, and each hydrogen on an anion near its face. That potential, with D3's dispersion, laid the sheet on the film and set the stack's height. Then r²SCAN+rVV10 relaxed its atoms for up to about eight steps at Γ, and r²SCAN at one other k-point lined up the sheet and the film's middle by the potentials at their atoms. The insulator's edges are medians over 6 cells of the glass alone, which PET-MAD quenched and r²SCAN relaxed. They are from PBE0 with 1/ε∞ of exact exchange, in one snapshot of PET-MAD's zero-point and 300 K vibrations. The sheet is cut from the 2H crystal, as r²SCAN+rVV10 relaxes that. Its edges are the free sheet's in HSE06, each moved as spin–orbit coupling moves r²SCAN's. The code is our DFT code, but for the crystal, the spin–orbit shifts and the glass's ε∞, which are VASP's.", "check_against_measurements": {"summary": "This method failed its check, against 20 barriers for holes by photoemission on MoS₂ and WS₂ of one or more layers. A change of insulator was 1.31 eV off (root mean square), where 0.5 was allowed and predicting no change gives 1.28. The values were 1.0 eV off, and the worst, one each of TiO₂ and ZnO, 2.5 eV. Three changes of channel on silica were 0.95 eV off, against 0.57. Six conduction edges by internal photoemission were from 0.4 eV too low to 1.4 eV too high. These figures are from before hydrogen was tethered to the anions in the melt. The channel's gap, which the barrier for electrons subtracts, is unchecked, as are the density, the permittivity and the bonds.", "properties": {}}, "caveats": ["The barriers rest on the dipoles of the film's faces, which the potential and the assumed amount of hydrogen set, and the standard errors leave that out. The potential feels no long-range field, and nothing keeps a film unpolarised. So a stack's barriers are for the film's middle, between faces whose own can differ by 2 eV. An insulator that is grown on a sheet may meet it quite differently, and its screening of the sheet's gap isn't included.", "A stack has a gap if r²SCAN gives it over 0.3 eV at its one k-point. The others are averaged in, and the mean is unsound if they are the majority.", "By our own rule, a cell is partly crystallised if its cations' strongest Bragg peak is over half a perfect crystal's. Glassy ones have 0.15 to 0.4 of it, and some lie between.", "The hybrid's gaps of these glasses can miss those of real films by about 2 eV either way. Silica's is 9.9 eV against a measured 8.9 (Afanas'ev and Stesmans, 2000).", "The quick quench leaves defects in some films, such as molecules of water, or silicon with under four anions."], "against_photoemission": "This very pair wasn't compared. In the check's Al₂O₃ on monolayer MoS₂, the insulator's conduction edge over the channel's valence edge is 0.31 eV above one group's measured value, and the barrier for holes is 0.61 eV below one group's measured value. In the check's Al₂O₃ on multilayer MoS₂, the barrier for holes is within 0.1 eV of the median of 2 series of measurements (whose values span 0.0 eV). In the check's TiO₂ on monolayer MoS₂, the barrier for holes is within 0.1 eV of one group's measured value. In the check's TiO₂ on multilayer MoS₂, the barrier for holes is 2.49 eV above one group's measured value. Those two groups' measurements conflict by about 2.5 eV, once the calculated change with thickness is allowed for. In the check's Al₀.₅₇Hf₀.₄₃O₁.₇₂ on multilayer MoS₂, the barrier for holes is 0.18 eV below one group's measured value. In the check's Al₀.₇₁Hf₀.₂₉O₁.₆₅ on multilayer MoS₂, the barrier for holes is 0.25 eV below one group's measured value. Nitrogen moves the valence edge, and this design may miss by another amount.", "this_stack": {"electron_barrier_ev": 0.705, "hole_barrier_ev": 2.079, "r2scan_gap_at_one_k_point_ev": 1.606}, "mean_of_all_stacks": {"electron_barrier_ev": 1.05, "hole_barrier_ev": 1.733, "percent_with_a_gap": 100.0}, "partly_crystallised": false, "strongest_bragg_peak_of_the_cations": 0.228, "closest_pair_across_without_hydrogen": {"atoms": "S–O", "angstrom": 2.94}, "hydrogens_on_no_anion": 0, "oxygens_with_two_or_more_hydrogens": 0, "quench_ps": 14.7, "structure_from_learned_potential": {"lattice_angstrom": [[11.0, 0.0, 0.0], [-5.5, 9.526, 0.0], [0.0, 0.0, 24.657]], "sites_fractional": [["Mo", 0.1516, 0.645, 0.0542], ["S", 0.818, 0.3126, 0.991], ["S", 0.817, 0.3106, 0.1172], ["Mo", 0.3185, 0.9788, 0.0541], ["S", 0.9831, 0.643, 0.9926], ["S", 0.9847, 0.6448, 0.1175], ["Mo", 0.1509, 0.1459, 0.0542], ["S", 0.8191, 0.8122, 0.9907], ["S", 0.8158, 0.812, 0.1169], ["Mo", 0.3168, 0.4773, 0.0523], ["S", 0.9849, 0.1461, 0.9908], ["S", 0.9835, 0.1451, 0.1171], ["Mo", 0.4833, 0.8111, 0.0525], ["S", 0.1491, 0.4781, 0.9905], ["S", 0.1523, 0.4786, 0.1166], ["Mo", 0.4845, 0.3112, 0.0537], ["S", 0.1514, 0.9796, 0.9921], ["S", 0.1517, 0.9792, 0.1171], ["Mo", 0.6509, 0.6443, 0.0532], ["S", 0.3177, 0.31, 0.9901], ["S", 0.3184, 0.3134, 0.1165], ["Mo", 0.8177, 0.979, 0.0535], ["S", 0.4849, 0.6445, 0.9893], ["S", 0.4824, 0.6434, 0.1149], ["Mo", 0.6509, 0.1457, 0.0533], ["S", 0.3158, 0.8123, 0.9905], ["S", 0.3193, 0.8119, 0.1167], ["Mo", 0.8168, 0.477, 0.0547], ["S", 0.4839, 0.1451, 0.9907], ["S", 0.4851, 0.1455, 0.1167], ["Mo", 0.9841, 0.8115, 0.0546], ["S", 0.6517, 0.4772, 0.9908], ["S", 0.65, 0.4786, 0.117], ["Mo", 0.9839, 0.3116, 0.054], ["S", 0.6517, 0.9796, 0.9899], ["S", 0.649, 0.9778, 0.1154], ["O", 0.3407, 0.1814, 0.4654], ["Al", 0.3488, 0.159, 0.6013], ["O", 0.4724, 0.4004, 0.3852], ["O", 0.0797, 0.929, 0.5122], ["O", 0.0286, 0.0294, 0.866], ["O", 0.001, 0.5082, 0.6179], ["Ti", 0.423, 0.9574, 0.346], ["O", 0.2564, 0.9552, 0.7121], ["Ti", 0.5903, 0.4832, 0.6668], ["Al", 0.2704, 0.0145, 0.498], ["Al", 0.3657, 0.3326, 0.5061], ["Ti", 0.0195, 0.0355, 0.7946], ["O", 0.633, 0.6157, 0.722], ["Al", 0.1188, 0.3562, 0.7525], ["O", 0.7324, 0.8778, 0.6828], ["N", 0.4625, 0.1399, 0.3602], ["Ti", 0.062, 0.8447, 0.7068], ["Al", 0.7843, 0.102, 0.7636], ["O", 0.5483, 0.7017, 0.8007], ["O", 0.0457, 0.5665, 0.3027], ["Ti", 0.6348, 0.5171, 0.3383], ["N", 0.7733, 0.2607, 0.7808], ["O", 0.5631, 0.9531, 0.6073], ["O", 0.5383, 0.4923, 0.5076], ["O", 0.9039, 0.9295, 0.4211], ["Al", 0.7529, 0.0216, 0.2959], ["Ti", 0.6346, 0.5648, 0.7992], ["Al", 0.3821, 0.7734, 0.451], ["O", 0.021, 0.7817, 0.6298], ["Ti", 0.6125, 0.2529, 0.7498], ["O", 0.5285, 0.2772, 0.5976], ["O", 0.2224, 0.4944, 0.798], ["Ti", 0.3233, 0.1559, 0.73], ["O", 0.4449, 0.1166, 0.781], ["O", 0.0183, 0.5934, 0.8135], ["Ti", 0.8933, 0.0256, 0.6583], ["Al", 0.0126, 0.1018, 0.393], ["O", 0.5357, 0.1055, 0.6917], ["O", 0.2435, 0.4886, 0.5989], ["Al", 0.6638, 0.6162, 0.5568], ["O", 0.2464, 0.8961, 0.3138], ["O", 0.4713, 0.4649, 0.838], ["O", 0.449, 0.488, 0.6322], ["O", 0.1828, 0.4585, 0.3742], ["O", 0.0776, 0.8182, 0.8842], ["N", 0.7811, 0.2348, 0.5949], ["O", 0.0354, 0.3693, 0.5267], ["Ti", 0.1351, 0.5525, 0.5607], ["O", 0.0686, 0.6788, 0.5354], ["O", 0.9508, 0.8396, 0.3239], ["Al", 0.9227, 0.8331, 0.4728], ["O", 0.2646, 0.1704, 0.6589], ["O", 0.7884, 0.6687, 0.8388], ["O", 0.5987, 0.0327, 0.3137], ["O", 0.5378, 0.5558, 0.2907], ["O", 0.0175, 0.4182, 0.7201], ["O", 0.6798, 0.8387, 0.3141], ["O", 0.7683, 0.7673, 0.5127], ["Ti", 0.5904, 0.7885, 0.7318], ["O", 0.437, 0.7093, 0.6874], ["O", 0.7064, 0.4471, 0.7781], ["Al", 0.6964, 0.8816, 0.5412], ["O", 0.1525, 0.0548, 0.2484], ["Al", 0.3914, 0.566, 0.8303], ["O", 0.3167, 0.6544, 0.8707], ["O", 0.5567, 0.7688, 0.2129], ["Ti", 0.4313, 0.9222, 0.5577], ["O", 0.7958, 0.2827, 0.2932], ["O", 0.767, 0.535, 0.2753], ["O", 0.4637, 0.6772, 0.4249], ["O", 0.7415, 0.2125, 0.4186], ["N", 0.5504, 0.1119, 0.5155], ["O", 0.5886, 0.9541, 0.7538], ["O", 0.7456, 0.4079, 0.4966], ["Al", 0.8107, 0.4023, 0.433], ["O", 0.9527, 0.6479, 0.7142], ["Ti", 0.9116, 0.1952, 0.5596], ["Ti", 0.1361, 0.4137, 0.445], ["O", 0.8476, 0.9877, 0.5866], ["O", 0.2785, 0.2517, 0.5644], ["Al", 0.4183, 0.9556, 0.7464], ["O", 0.9646, 0.7161, 0.4406], ["Al", 0.5281, 0.7099, 0.279], ["Al", 0.3604, 0.2118, 0.3919], ["Ti", 0.6329, 0.054, 0.4656], ["Al", 0.1094, 0.8393, 0.5693], ["O", 0.3144, 0.731, 0.584], ["Ti", 0.1292, 0.9662, 0.3115], ["Ti", 0.4179, 0.6504, 0.6187], ["N", 0.2953, 0.9878, 0.5725], ["O", 0.5262, 0.8587, 0.505], ["O", 0.6887, 0.66, 0.3872], ["Ti", 0.6675, 0.2225, 0.3493], ["Ti", 0.8842, 0.4525, 0.7584], ["O", 0.3749, 0.7059, 0.3047], ["Al", 0.9671, 0.7235, 0.8308], ["O", 0.239, 0.7313, 0.3969], ["Ti", 0.0988, 0.6792, 0.457], ["O", 0.2322, 0.6065, 0.4868], ["Ti", 0.2066, 0.6133, 0.3375], ["O", 0.2889, 0.869, 0.4793], ["O", 0.2084, 0.1601, 0.7781], ["O", 0.2364, 0.3655, 0.7041], ["O", 0.4941, 0.3231, 0.715], ["O", 0.3126, 0.4175, 0.4604], ["Al", 0.8121, 0.8472, 0.3578], ["Al", 0.2022, 0.6475, 0.8119], ["O", 0.0075, 0.9802, 0.6971], ["N", 0.7336, 0.5577, 0.6121], ["Al", 0.8991, 0.5869, 0.6445], ["Ti", 0.5075, 0.552, 0.4356], ["Al", 0.9194, 0.3384, 0.6567], ["O", 0.8913, 0.0604, 0.3413], ["Ti", 0.6637, 0.2866, 0.552], ["N", 0.7455, 0.4238, 0.3663], ["O", 0.0423, 0.2276, 0.4405], ["O", 0.5002, 0.9345, 0.4123], ["O", 0.9845, 0.1854, 0.7717], ["O", 0.7899, 0.3925, 0.6854], ["O", 0.9965, 0.4878, 0.4356], ["O", 0.7797, 0.0527, 0.5043], ["N", 0.0201, 0.2344, 0.6267], ["Ti", 0.2201, 0.3198, 0.6352], ["Al", 0.6564, 0.1027, 0.6473], ["O", 0.8028, 0.9536, 0.7921], ["Al", 0.8666, 0.4636, 0.3054], ["O", 0.0207, 0.8606, 0.782], ["O", 0.3064, 0.7961, 0.7773], ["O", 0.8061, 0.137, 0.689], ["O", 0.7889, 0.0443, 0.2275], ["O", 0.5846, 0.7199, 0.5791], ["O", 0.1774, 0.1122, 0.3695], ["H", 0.6364, 0.8624, 0.208], ["H", 0.17, 0.0403, 0.2113], ["H", 0.7675, 0.5783, 0.2414], ["H", 0.804, 0.1318, 0.2131], ["H", 0.373, 0.7408, 0.89], ["H", 0.0632, 0.773, 0.9188], ["H", 0.0565, 0.9633, 0.8816], ["H", 0.7443, 0.8885, 0.8199]]}, "structure_after_r2scan": {"lattice_angstrom": [[11.0, 0.0, 0.0], [-5.5, 9.526, 0.0], [0.0, 0.0, 24.657]], "sites_fractional": [["Mo", 0.1148, 0.6198, 0.0524], ["S", 0.781, 0.2867, 0.9888], ["S", 0.781, 0.2855, 0.1157], ["Mo", 0.2817, 0.9534, 0.0526], ["S", 0.9469, 0.6191, 0.9895], ["S", 0.9478, 0.6196, 0.1159], ["Mo", 0.1149, 0.1208, 0.0521], ["S", 0.7816, 0.7866, 0.9889], ["S", 0.7811, 0.7869, 0.116], ["Mo", 0.2814, 0.453, 0.0515], ["S", 0.948, 0.1203, 0.9886], ["S", 0.9488, 0.1205, 0.1153], ["Mo", 0.4482, 0.7858, 0.0522], ["S", 0.1141, 0.4535, 0.9886], ["S", 0.1151, 0.4529, 0.1153], ["Mo", 0.4478, 0.2864, 0.0522], ["S", 0.1146, 0.9542, 0.9898], ["S", 0.1145, 0.9535, 0.1156], ["Mo", 0.6149, 0.6199, 0.0524], ["S", 0.2815, 0.2861, 0.9884], ["S", 0.2815, 0.2873, 0.1155], ["Mo", 0.7818, 0.9535, 0.0522], ["S", 0.4494, 0.6197, 0.9886], ["S", 0.4467, 0.6183, 0.1152], ["Mo", 0.6144, 0.1198, 0.0519], ["S", 0.2815, 0.7869, 0.9893], ["S", 0.282, 0.7863, 0.1159], ["Mo", 0.7808, 0.4525, 0.0526], ["S", 0.4473, 0.1196, 0.9888], ["S", 0.4482, 0.12, 0.1157], ["Mo", 0.9475, 0.7866, 0.0525], ["S", 0.6147, 0.4531, 0.989], ["S", 0.6143, 0.4529, 0.1159], ["Mo", 0.9479, 0.2865, 0.052], ["S", 0.6149, 0.9529, 0.9886], ["S", 0.6143, 0.9534, 0.1149], ["O", 0.3524, 0.1878, 0.4653], ["Al", 0.3607, 0.1672, 0.602], ["O", 0.4773, 0.4034, 0.3875], ["O", 0.0892, 0.9385, 0.5127], ["O", 0.0295, 0.0192, 0.8645], ["O", 0.0072, 0.5132, 0.6181], ["Ti", 0.4406, 0.9632, 0.3428], ["O", 0.2648, 0.9596, 0.7113], ["Ti", 0.6022, 0.4914, 0.6674], ["Al", 0.2785, 0.0214, 0.4982], ["Al", 0.3767, 0.3386, 0.5066], ["Ti", 0.0298, 0.0373, 0.7926], ["O", 0.6443, 0.6219, 0.7239], ["Al", 0.1259, 0.3616, 0.7532], ["O", 0.744, 0.8824, 0.6818], ["N", 0.4755, 0.1497, 0.3551], ["Ti", 0.0712, 0.8486, 0.7076], ["Al", 0.7942, 0.1061, 0.7635], ["O", 0.5582, 0.7063, 0.8021], ["O", 0.055, 0.5778, 0.3047], ["Ti", 0.6352, 0.5183, 0.3395], ["N", 0.7801, 0.2636, 0.7804], ["O", 0.5878, 0.9538, 0.5998], ["O", 0.5486, 0.4989, 0.5077], ["O", 0.9128, 0.9382, 0.4194], ["Al", 0.775, 0.0298, 0.2971], ["Ti", 0.6445, 0.5678, 0.8006], ["Al", 0.3862, 0.7781, 0.4509], ["O", 0.03, 0.7912, 0.6302], ["Ti", 0.6268, 0.2571, 0.7439], ["O", 0.5399, 0.2861, 0.5976], ["O", 0.2306, 0.501, 0.798], ["Ti", 0.3331, 0.1607, 0.7304], ["O", 0.4581, 0.1212, 0.7768], ["O", 0.025, 0.5937, 0.8127], ["Ti", 0.9062, 0.0318, 0.6586], ["Al", 0.026, 0.1115, 0.3914], ["O", 0.5432, 0.0998, 0.687], ["O", 0.2519, 0.4958, 0.6015], ["Al", 0.6749, 0.6263, 0.556], ["O", 0.2589, 0.8969, 0.3157], ["O", 0.4785, 0.4683, 0.8374], ["O", 0.4576, 0.4938, 0.635], ["O", 0.1947, 0.4724, 0.3752], ["O", 0.1081, 0.8151, 0.8799], ["N", 0.7912, 0.2376, 0.5948], ["O", 0.0471, 0.3763, 0.5276], ["Ti", 0.1465, 0.5597, 0.5617], ["O", 0.0768, 0.6855, 0.5371], ["O", 0.9688, 0.8491, 0.3252], ["Al", 0.9301, 0.8452, 0.4742], ["O", 0.2734, 0.1744, 0.6592], ["O", 0.7991, 0.67, 0.8403], ["O", 0.6238, 0.0452, 0.3159], ["O", 0.5358, 0.5644, 0.296], ["O", 0.0225, 0.4197, 0.7198], ["O", 0.7027, 0.8492, 0.3169], ["O", 0.7763, 0.779, 0.5135], ["Ti", 0.6064, 0.7956, 0.7337], ["O", 0.4519, 0.7199, 0.6889], ["O", 0.716, 0.4501, 0.7769], ["Al", 0.6947, 0.8935, 0.5465], ["O", 0.1675, 0.0552, 0.247], ["Al", 0.3996, 0.5715, 0.8305], ["O", 0.325, 0.6609, 0.8706], ["O", 0.5657, 0.7735, 0.2165], ["Ti", 0.4367, 0.9255, 0.556], ["O", 0.7888, 0.3073, 0.2847], ["O", 0.7781, 0.5647, 0.2789], ["O", 0.4681, 0.6828, 0.4233], ["O", 0.7461, 0.2189, 0.4171], ["N", 0.5599, 0.1178, 0.515], ["O", 0.5993, 0.9593, 0.7546], ["O", 0.7556, 0.413, 0.4978], ["Al", 0.816, 0.4056, 0.4333], ["O", 0.9619, 0.6498, 0.713], ["Ti", 0.9235, 0.2008, 0.5592], ["Ti", 0.1447, 0.4202, 0.4459], ["O", 0.86, 0.9968, 0.5867], ["O", 0.2893, 0.2591, 0.5651], ["Al", 0.4282, 0.9578, 0.7446], ["O", 0.9705, 0.7254, 0.4426], ["Al", 0.5408, 0.7252, 0.2837], ["Al", 0.3728, 0.2151, 0.3917], ["Ti", 0.6414, 0.061, 0.4637], ["Al", 0.1185, 0.8474, 0.5697], ["O", 0.3251, 0.7395, 0.586], ["Ti", 0.1458, 0.9725, 0.3119], ["Ti", 0.4273, 0.6564, 0.6207], ["N", 0.3061, 0.9954, 0.5727], ["O", 0.5307, 0.8636, 0.503], ["O", 0.6976, 0.6613, 0.3895], ["Ti", 0.6779, 0.2352, 0.3448], ["Ti", 0.8924, 0.4584, 0.7586], ["O", 0.3959, 0.7386, 0.3108], ["Al", 0.9779, 0.7262, 0.8319], ["O", 0.2376, 0.7322, 0.4], ["Ti", 0.1001, 0.6813, 0.4585], ["O", 0.2392, 0.6127, 0.4884], ["Ti", 0.2171, 0.6269, 0.3388], ["O", 0.2991, 0.8754, 0.482], ["O", 0.2185, 0.1608, 0.7805], ["O", 0.2442, 0.366, 0.7062], ["O", 0.5039, 0.3273, 0.7144], ["O", 0.3214, 0.4264, 0.4631], ["Al", 0.8224, 0.8355, 0.3605], ["Al", 0.2109, 0.6551, 0.8129], ["O", 0.0187, 0.9879, 0.701], ["N", 0.7437, 0.5708, 0.6131], ["Al", 0.9097, 0.5966, 0.6432], ["Ti", 0.512, 0.5582, 0.4368], ["Al", 0.9257, 0.3426, 0.6565], ["O", 0.9215, 0.0968, 0.3378], ["Ti", 0.6729, 0.2904, 0.5524], ["N", 0.7572, 0.4359, 0.3671], ["O", 0.0556, 0.2337, 0.4413], ["O", 0.5011, 0.939, 0.4113], ["O", 0.9933, 0.1894, 0.7726], ["O", 0.7922, 0.3911, 0.6855], ["O", 0.0014, 0.4908, 0.4379], ["O", 0.7848, 0.0601, 0.5051], ["N", 0.0303, 0.24, 0.6273], ["Ti", 0.2304, 0.3256, 0.6367], ["Al", 0.6677, 0.0969, 0.6447], ["O", 0.8098, 0.9514, 0.7892], ["Al", 0.8739, 0.4845, 0.3045], ["O", 0.0293, 0.86, 0.782], ["O", 0.3139, 0.7996, 0.7758], ["O", 0.8153, 0.1382, 0.6886], ["O", 0.7972, 0.0534, 0.2279], ["O", 0.5885, 0.7212, 0.5789], ["O", 0.1902, 0.1161, 0.37], ["H", 0.6402, 0.869, 0.2101], ["H", 0.0992, 0.0657, 0.2261], ["H", 0.7724, 0.6027, 0.2446], ["H", 0.7962, 0.1361, 0.2157], ["H", 0.3795, 0.7455, 0.8913], ["H", 0.1097, 0.7727, 0.9137], ["H", 0.0722, 0.9684, 0.8814], ["H", 0.7615, 0.8983, 0.8213]]}, "definitions": "The barrier for holes is the channel's valence edge less the insulator's, and that for electrons is the insulator's conduction edge less the channel's. By our own rule, the glass's valence edge passes over one filled level for every 20 anions, which in oxides usually puts it 0.2 to 0.7 eV under the highest, and with nitrogen can put it further. Its conduction edge passes over up to as many empty levels that are spread over fewer than ten atoms.", "run_times": ["r²SCAN and HSE06 on the channel in our DFT code, 2 runs (3 to 12 atoms): 8 to 30 s each on 16 vCPUs (AMD EPYC, Intel Xeon).", "melt, quench and vibrations of the glass with PET-MAD, 6 runs (112 atoms): 2,227 to 2,305 s each on 4 vCPUs (AMD EPYC).", "r²SCAN relaxation of the glass in our DFT code, 6 runs (112 atoms): 220 to 938 s each on 16 vCPUs (AMD EPYC).", "levels of the glass in our DFT code, once with HSE06 and twice with dielectric-dependent PBE0, 6 runs (112 atoms): 280 to 652 s each on 16 vCPUs (AMD EPYC).", "melt and quench of the film with PET-MAD, 16 runs (140 atoms): 2,239 to 4,542 s each on 4 vCPUs (AMD EPYC).", "relaxation of the sheet on the film with PET-MAD and D3, 16 runs (176 atoms): 409 to 1,082 s each on 4 vCPUs (AMD EPYC).", "r²SCAN+rVV10 relaxation of the stack in our DFT code, 16 runs (176 atoms): 71 to 265 s each on 16 vCPUs (AMD EPYC, Intel Xeon)."]}